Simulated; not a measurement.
{"formula": "Ta4Cr3Mn", "space_group": "P4/mmm", "property": "magnetic moments under pressure", "method": {"name": "r²SCAN, from cells of slightly less and more volume with the shape and atoms relaxed, at 0 K", "program": "dft", "known_error": "In our tests of r²SCAN on three strongly magnetic metals, the net moment's fall with pressure was within 12% of the measured one in two of them, but three times too small in YFe₂, and in 29 crystals whose d ln m/d ln V was 1 or more, another meta-GGA found no magnetic order in half, and typically differed by a factor of two in the rest."}, "notes": ["The values leave out spin–orbit coupling.", "The remaining notes are on the crystal's structure and ground state.", "r²SCAN puts the magnetic metals Cr, Fe and Co too low in energy beside many of their compounds, so one that has been made can seem unstable, most of all where that element is among its competing phases.", "r²SCAN can give a metal moments that are too large, or that the real one lacks, and can choose the wrong order."], "caution": "The crystal's structure or ground state is in some doubt; see the notes after the results.", "structure": {"cell": {"a": 3.079, "c": 12.365}, "sites": [["Ta", "2g", 0, 0, 0.1263], ["Ta", "2g", 0, 0, 0.3776], ["Cr", "1c", 0.5, 0.5, 0], ["Cr", "2h", 0.5, 0.5, 0.2511], ["Mn", "1d", 0.5, 0.5, 0.5]], "relaxed_in": "r²SCAN", "starting_structure": "a calculated one from the Alexandria database"}, "values": {"log_moment_slope_with_log_volume": 3.59, "hydrostatic_bulk_modulus_GPa": 217}, "ground_state": {"method": "r²SCAN", "program": "dft", "energy_above_hull_meV_per_atom": 64, "magnetic_order": "antiferromagnetic", "kind_of_order_is_decided_in_this_method": false}, "notes_on_the_results": {"notes": ["With 2% less and more volume (steps of 0.02 in ln V), and the shape and atoms relaxed, in the same magnetic order, the pressure changes by +4.54 and −4.16 GPa, which is a bulk modulus of 217 GPa. Each 1% of volume changes a by 0.32% and c by 0.36%.", "The integral of the spin density's size, which is 0.54 μB per atom, changes by −7.12% when squeezed and by +7.25% when stretched, so d ln m/d ln V is 3.59.", "The remaining notes are on the crystal's structure and ground state.", "The magnetic order is undecided, since the lowest states are too close to rank with confidence."]}, "run_times": {"this_property": ["r²SCAN relaxation in a fixed cell, 5 runs (16 atoms, 392 k-points, spin-polarised): from 23 s (1 step) to 75 s (4 steps) on 16 vCPUs, summing to 3.9 min."]}}